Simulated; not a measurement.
{"formula": "Ca4Nb2O9", "space_group": "P-1", "property": "orbital make-up of the electronic states", "method": {"name": "r²SCAN, with Löwdin's projections of the states", "program": "our DFT code", "known_error": "In our tests on 61 crystals, our DFT code and VASP agreed within 0.05 eV on a centre and 1 point on a share nine times in ten, but another choice of orbitals often changes a share by 10 to 60% of itself, and typically moves a centre by 0.1 eV, or by 0.3 for an early metal's d and 0.7 for a metal's p."}, "notes": ["Our DFT code projects the states on free atoms' orbitals, made orthogonal by Löwdin's method, and our own script averages over energy, so counts and shares are approximate.", "A shell's centre is the mean energy of the middle 80% of its filled states, over all its element's atoms, and its marks are the means around their 10% and 90% points. Its count includes its share of the bonds, so a formally empty shell has one too.", "What a shell has below the lowest energy that is counted, as in the 2s bands of N, O and F, is left out, so its count can be short.", "Energies are from the valence-band top, and states are counted down to −12 eV. A shell may have gaps between its marks, so its centre is a mean and needn't be a level. Weight in a distant band can pull a mark far out, and the centre too.", "The shares of the highest filled and the lowest empty state are means over any states that are degenerate with them. Those within 0.3 eV can differ, since a flatter band nearby can outweigh that state.", "The rest of the states lies in shells that aren't named, such as most elements' outer s, or in no orbital, as between the atoms. Most metals' empty p shells aren't projected on, so their neighbours' counts and shares take in part of that weight.", "The empty d shell of Ca is projected on for the shares, and not for the counts.", "The d shell of Ca is wide enough to take in part of the neighbours' states, so its weight in the filled states can be too high.", "The remaining notes are on the crystal's structure and ground state.", "In a wide-gap oxide of Ti, V, Nb, Ta, Mo or W, the gap in r²SCAN is typically 0 to 15% below the measured edge of absorption, by our tests."], "caution": "The crystal's structure or ground state is in some doubt; see the notes after the results.", "structure": {"cell": {"a": 8.023, "b": 9.749, "c": 11.291, "alpha": 72.29, "beta": 88.52, "gamma": 66.96}, "sites": [["Ca", "1a", 0, 0, 0], ["Ca", "1b", 0, 0, 0.5], ["Ca", "2i", 0.0352, 0.3639, 0.4121], ["Ca", "2i", 0.1164, 0.3128, 0.9361], ["Ca", "2i", 0.2289, 0.0122, 0.7296], ["Ca", "2i", 0.3032, 0.9885, 0.2569], ["Ca", "2i", 0.3368, 0.3303, 0.6652], ["Ca", "2i", 0.3727, 0.6884, 0.068], ["Ca", "2i", 0.4552, 0.6294, 0.6017], ["Nb", "1d", 0.5, 0, 0], ["Nb", "1f", 0.5, 0, 0.5], ["Nb", "2i", 0.1499, 0.6742, 0.8269], ["Nb", "2i", 0.1635, 0.6838, 0.3259], ["Nb", "2i", 0.3391, 0.3406, 0.1652], ["O", "2i", 0.0525, 0.353, 0.6178], ["O", "2i", 0.0665, 0.7646, 0.1516], ["O", "2i", 0.0921, 0.8844, 0.3443], ["O", "2i", 0.1105, 0.2641, 0.1734], ["O", "2i", 0.1612, 0.8333, 0.8911], ["O", "2i", 0.1662, 0.7804, 0.6608], ["O", "2i", 0.1907, 0.4876, 0.7849], ["O", "2i", 0.1903, 0.522, 0.0213], ["O", "2i", 0.2326, 0.0874, 0.5011], ["O", "2i", 0.245, 0.4362, 0.2893], ["O", "2i", 0.2752, 0.9851, 0.0582], ["O", "2i", 0.2822, 0.5498, 0.4986], ["O", "2i", 0.3804, 0.1133, 0.8287], ["O", "2i", 0.4075, 0.6488, 0.2766], ["O", "2i", 0.4201, 0.209, 0.0431], ["O", "2i", 0.4602, 0.6008, 0.8535], ["O", "2i", 0.4705, 0.1322, 0.3094], ["O", "2i", 0.4883, 0.8306, 0.4456]], "relaxed_in": "r²SCAN", "starting_structure": "a calculated one from the Materials Project"}, "values": {"filled_shells": {"Nb 4d": {"electrons_per_atom": 2.6, "centre_eV": -3.51, "lower_mark_eV": -4.6, "upper_mark_eV": -2.2}, "O 2p": {"electrons_per_atom": 5.1, "centre_eV": -1.96, "lower_mark_eV": -3.9, "upper_mark_eV": -0.6}}, "shares_within_0.3_eV_of_the_valence_band_top_percent": {"O 2p": 94, "Ca 3d": 4, "the rest": 2}, "shares_within_0.3_eV_of_the_conduction_band_bottom_percent": {"Nb 4d": 77, "O 2p": 17, "Ca 3d": 3, "the rest": 3}, "shares_of_the_highest_filled_state_percent": {"O 2p": 96, "Ca 3d": 2, "the rest": 1}, "shares_of_the_lowest_empty_state_percent": {"Nb 4d": 79, "O 2p": 14, "Ca 3d": 4, "the rest": 2}}, "ground_state": {"method": "r²SCAN", "program": "our DFT code", "energy_above_hull_meV_per_atom": 22, "magnetic_order": "none"}, "notes_on_the_results": {"notes": ["The remaining notes are on the crystal's structure and ground state.", "The crystal lies 22 meV per atom above another structure of this formula, one from the Materials Project in space group P2_1/c."]}, "run_times": {"this_property": ["Our DFT code, r²SCAN single point with density of states, 2 runs (60 atoms, 36 k-points, 336-point k-mesh for the density of states): 7.2 to 8.6 min each on 16 vCPUs (Intel Xeon).", "Of these, the runs added for the analysis of the shells (methods run: r²SCAN) used 1.9 vCPU-hours.", "Of these, the runs added for the analysis of the band edges (methods run: r²SCAN) used 2.3 vCPU-hours.", "A calculation may also rest on runs that weren't added for it."]}}